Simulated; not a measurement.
{"formula": "MnF3", "space_group": "P321", "property": "band gap", "method": {"name": "HSE06, without phonons or spin–orbit coupling", "program": "dft", "known_error": "In our tests on 44 magnetic insulators of 3d metals, HSE06 missed the measured gap, mostly an edge of absorption, by 0.7 eV on average, and was usually too wide."}, "notes": ["Excitations within a partly filled d shell can absorb light far below this gap.", "The remaining notes are on the crystal's structure and ground state.", "r²SCAN+U can choose the wrong magnetic order, or give one to a crystal that really has none."], "caution": "The crystal's structure or ground state is in some doubt; see the notes after the results.", "structure": {"cell": {"a": 8.404, "c": 4.613}, "sites": [["Mn", "3e", 0.3328, 0, 0], ["Mn", "3f", 0.664, 0, 0.5], ["F", "6g", 0.0974, 0.5559, 0.2603], ["F", "6g", 0.1141, 0.8751, 0.2639], ["F", "6g", 0.2034, 0.4324, 0.7735]], "relaxed_in": "r²SCAN+U (U = 1.7 eV on Mn)", "starting_structure": "a calculated one from the Materials Project"}, "values": {"band_gap_eV": 2.59, "gap_type": "direct", "valence_top_at": "H", "conduction_bottom_at": "H", "least_direct_gap_eV": 2.59, "sizes_of_the_largest_moments_within_atomic_spheres_μB": {"Mn": 3.33}}, "measured": ["Measured on MnF3 (monoclinic, C2/c): ordered moment 4 μB (for Mn, neutron diffraction)."], "ground_state": {"method": "r²SCAN+U", "program": "dft", "energy_above_hull_meV_per_atom": 19, "band_gap_eV": 0.87, "magnetic_order": "ferromagnetic"}, "notes_on_the_results": {"notes": ["Both edges belong to the majority spin.", "The remaining notes are on the crystal's structure and ground state.", "The crystal lies 19 meV per atom above another structure of this formula, a measured one (COD 2310706) in space group C2/c.", "The gap depends on the magnetic order: on the k-points of the final runs in r²SCAN+U, an order with opposed spins at +13.6 meV per Mn has a gap about 0.4 eV wider than the given order's."]}, "run_times": {"this_property": ["HSE06 single point with band energies (24 atoms, 36 k-points, bands at 3 k-points, spin-polarised): 92 s on 16 vCPUs (AMD EPYC)."]}}